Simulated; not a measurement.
{"formula": "Sc2Ni3IrSn4", "space_group": "P-4m2", "property": "Mössbauer parameters", "of": {"nucleus": "119Sn"}, "method": {"name": "r²SCAN", "program": "dft", "known_error": "In our tests its isomer shifts missed 27 measured ones by 0.12 mm/s on average, and its splittings were typically a quarter off, and too large for tin(II)."}, "notes": ["The parameters are for atoms at rest. Velocities are for the γ ray of 23.87 keV. The splitting has the sign of eQVzz, for the excited level's tabulated quadrupole moment Q of −132 mb (Stone, IAEA, INDC(NDS)-0833, 2021). A site's number counts its element's sites in the structure's order.", "The hyperfine field rests on the calculated magnetic order, leaves out its orbital and dipolar parts, and isn't given as a value. At Sb in Pd₂MnSb it was 15% too large (Phys. Rev. C 13, OSTI 7362589).", "The isomer shift is against CaSnO₃ or SnO₂, from the density at the nucleus by a straight line that is fitted to the measured shifts of 27 sites. How well it ranks similar crystals hasn't been tested.", "Spin–orbit coupling is left out, which can move the gradients at and beside Ir and Sn. In our tests it moved some heavy elements' by next to nothing, and Bi's in Bi₂Se₃ by over half.", "The gradients are those of the magnetic state, whose order, uneven filling of the orbitals or slight distortion can give a site a gradient or an asymmetry that the structure's symmetry forbids.", "The remaining notes are on the crystal's structure and ground state.", "r²SCAN puts grey tin, the reference for Sn, about 0.1 eV per atom too far below white tin, the metal (against the real difference in Mehl et al., arXiv:2010.07168). So a metal's formation energy can be about 0.1 eV too high for each Sn atom, as our fit to measured intermetallics also finds, with a wide scatter. That changes its energy above the hull only where elemental Sn is a competing phase."], "caution": "The crystal's structure or ground state is in some doubt; see the notes after the results.", "structure": {"cell": {"a": 4.21, "c": 10.549}, "sites": [["Sc", "2g", 0, 0.5, 0.2342], ["Ni", "1a", 0, 0, 0], ["Ni", "2g", 0, 0.5, 0.6316], ["Ir", "1b", 0.5, 0.5, 0], ["Sn", "1c", 0.5, 0.5, 0.5], ["Sn", "1d", 0, 0, 0.5], ["Sn", "2g", 0, 0.5, 0.8585]], "relaxed_in": "r²SCAN", "starting_structure": "a guess, made by putting other elements into a known structure and scaling its cell"}, "values": {"sites": {"Sn1": {"isomer_shift_mm_per_s": 1.6, "quadrupole_splitting_mm_per_s": 0.58, "Vzz_1e21_V_per_m2": -7.02, "asymmetry": 0, "Vzz_axis": "along c", "contact_hyperfine_field_T": null}, "Sn2": {"isomer_shift_mm_per_s": 1.59, "quadrupole_splitting_mm_per_s": 0.55, "Vzz_1e21_V_per_m2": -6.64, "asymmetry": 0, "Vzz_axis": "along c", "contact_hyperfine_field_T": null}, "Sn3": {"isomer_shift_mm_per_s": 1.54, "quadrupole_splitting_mm_per_s": -0.73, "Vzz_1e21_V_per_m2": 8.43, "asymmetry": 0.48, "Vzz_axis": "at right angles to c", "contact_hyperfine_field_T": null}}, "mean_isomer_shift_mm_per_s": 1.57}, "ground_state": {"method": "r²SCAN", "program": "dft", "energy_above_hull_meV_per_atom": 221, "magnetic_order": "ferromagnetic", "kind_of_order_is_decided_in_this_method": false}, "notes_on_the_results": {"notes": ["At Sn1 the calculation gives a contact hyperfine field of −1.3 T, counted as positive along the crystal's net spin moment.", "At Sn2 the calculation gives a contact hyperfine field of −1.3 T, counted as positive along the crystal's net spin moment.", "At Sn3 the calculation gives a contact hyperfine field of +0.7 T, counted as positive along the crystal's net spin moment.", "By Löwdin's projections, Sn1's valence shell holds 1.38 s and 3.02 p electrons, of which the p orbital along the axis of Vzz holds 1.17 electrons, and the two across it 0.93 each on average; Sn2's valence shell holds 1.38 s and 3.01 p electrons, of which the p orbital along the axis of Vzz holds 1.16 electrons, and the two across it 0.93 each on average; Sn3's valence shell holds 1.42 s and 3.20 p electrons, of which the p orbital along the axis of Vzz holds 1.07 electrons, and the two across it 1.06 each on average. These counts move charge from anions to cations, so they compare only between sites with like neighbours, and to about 0.03 electron. In our tests such counts followed large changes of a gradient, but not always those of about 10%. In a few test crystals an s electron was worth about +3.6 mm/s of shift, and a p electron −0.4.", "The remaining notes are on the crystal's structure and ground state.", "The magnetic order is undecided, since the lowest states are too close to rank with confidence. DFT often gives a metal weak moments that the real one lacks, so this one's may not be real."]}, "run_times": {"this_property": ["r²SCAN single point with electric field gradients, 2 runs (10 atoms, spin-polarised): 63 s (968 k-points) and 2.0 min (2,250 k-points) on 16 vCPUs (AMD EPYC).", "r²SCAN single point (10 atoms, 576 k-points, spin-polarised): 64 s on 16 vCPUs (AMD EPYC).", "Together these used 67 vCPU-minutes."]}}